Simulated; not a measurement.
{"formula": "Ca3O2(AsO4)", "space_group": "Cmc2_1", "property": "band gap and magnetic moments under pressure", "method": {"name": "r²SCAN, from cells of slightly less and more volume with the shape and atoms relaxed, at 0 K", "program": "dft", "known_error": "In our tests of r²SCAN on nine mostly stiff crystals without moments, the gap's dE/d ln V was on average 1.0 eV from the measured one and its dE/dP 7 meV per GPa, though a soft crystal's error per GPa can be many times that, and those tests say nothing of a magnet's slopes."}, "notes": ["The remaining notes are on the crystal's structure and ground state.", "Where the moments lie on non-metals, the gap in r²SCAN can be far narrower than a hybrid functional's.", "r²SCAN can choose the wrong magnetic order, or give one to a crystal that really has none."], "caution": "Some of these results are doubtful; see the notes after them.", "structure": {"cell": {"a": 9.327, "b": 11.741, "c": 5.156}, "sites": [["Ca", "4a", 0, 0.1008, 0], ["Ca", "8b", 0.195, 0.3931, 0.0358], ["As", "4a", 0, 0.3054, 0.5805], ["O", "4a", 0, 0.2943, 0.2533], ["O", "4a", 0, 0.4415, 0.692], ["O", "8b", 0.1449, 0.2423, 0.7167], ["O", "8b", 0.1625, 0.0104, 0.2698]], "relaxed_in": "r²SCAN", "starting_structure": "a calculated one from the Alexandria database"}, "values": {"gap_slope_with_pressure_meV_per_GPa": -8.1, "gap_slope_with_log_volume_eV": 0.59, "least_direct_gap_slope_with_log_volume_eV": 0.49, "log_moment_slope_with_log_volume": 0.25, "hydrostatic_bulk_modulus_GPa": 73.4}, "ground_state": {"method": "r²SCAN", "program": "dft", "energy_above_hull_meV_per_atom": 72, "band_gap_eV": 1.38, "magnetic_order": "antiferromagnetic"}, "notes_on_the_results": {"notes": ["With 2% less and more volume (steps of 0.02 in ln V), and the shape and atoms relaxed, in the same magnetic order, the pressure changes by +1.57 and −1.37 GPa, which is a bulk modulus of 73.4 GPa. Each 1% of volume changes a by 0.32%, b by 0.48% and c by 0.19%.", "The r²SCAN gap changes by −12 meV when squeezed and by +11 meV when stretched, so dE/d ln V is 0.59 eV and dE/dP is −8.1 meV per GPa.", "The least direct gap changes by −10 meV when squeezed and by +10 meV when stretched, so its dE/d ln V is 0.49 eV and its dE/dP is −6.7 meV per GPa.", "The integral of the spin density's size, which is 0.10 μB per atom, changes by −0.49% when squeezed and by +0.50% when stretched, so d ln m/d ln V is 0.25.", "A slope of under 1 eV in the volume is within the method's error, so even its sign is unsure.", "The remaining notes are on the crystal's structure and ground state.", "In its magnetic order, a distortion strains the crystal by up to 0.4% and shifts atoms by up to 0.06 Å, which is averaged out in the structure that is given."]}, "run_times": {"this_property": ["r²SCAN relaxation in a fixed cell, 7 runs (40 atoms, 72 k-points, spin-polarised): from 69 s to 3.2 min (both of those: 5 steps) on 16 vCPUs, summing to 14 min.", "r²SCAN single point with band energies, 3 runs (40 atoms, 72 k-points, spin-polarised): from 70 s to 2.9 min (both of those: bands at 53 k-points) on 16 vCPUs, summing to 5.3 min.", "Together these used 5.3 vCPU-hours."]}}